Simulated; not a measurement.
{"formula": "Ca3Ag2Sn4", "space_group": "C2/m", "property": "Mössbauer parameters", "of": {"nucleus": "119Sn"}, "method": {"name": "r²SCAN", "program": "dft", "known_error": "In our tests its isomer shifts missed 27 measured ones by 0.12 mm/s on average, and its splittings were typically a quarter off, and too large for tin(II)."}, "notes": ["The parameters are for atoms at rest. Velocities are for the γ ray of 23.87 keV. The splitting has the sign of eQVzz, for the excited level's tabulated quadrupole moment Q of −132 mb (Stone, IAEA, INDC(NDS)-0833, 2021). A site's number counts its element's sites in the structure's order.", "The isomer shift is against CaSnO₃ or SnO₂, from the density at the nucleus by a straight line that is fitted to the measured shifts of 27 sites. How well it ranks similar crystals hasn't been tested.", "Spin–orbit coupling is left out, which can move the gradients at and beside Sn. In our tests it moved some heavy elements' by next to nothing, and Bi's in Bi₂Se₃ by over half."], "structure": {"cell": {"a": 11.88, "b": 4.617, "c": 8.961, "beta": 104.17}, "sites": [["Ca", "2a", 0, 0, 0], ["Ca", "4i", 0.3762, 0, 0.304], ["Ag", "4i", 0.2951, 0, 0.6134], ["Sn", "4i", 0.0749, 0, 0.3921], ["Sn", "4i", 0.2951, 0, 0.9285]], "relaxed_in": "r²SCAN", "starting_structure": "a calculated one from the Alexandria database"}, "values": {"sites": {"Sn1": {"isomer_shift_mm_per_s": 1.97, "quadrupole_splitting_mm_per_s": -0.88, "Vzz_1e21_V_per_m2": 10.6, "asymmetry": 0.15, "Vzz_axis": "towards a neighbouring Sn"}, "Sn2": {"isomer_shift_mm_per_s": 2.09, "quadrupole_splitting_mm_per_s": 1.49, "Vzz_1e21_V_per_m2": -18.0, "asymmetry": 0.12, "Vzz_axis": "at 45° to its shortest bond (to Ag)"}}, "mean_isomer_shift_mm_per_s": 2.03}, "ground_state": {"method": "r²SCAN", "program": "dft", "energy_above_hull_meV_per_atom": 33, "magnetic_order": "none"}, "notes_on_the_results": {"notes": ["By Löwdin's projections, Sn1's valence shell holds 1.50 s and 3.24 p electrons, of which the p orbital along the axis of Vzz holds 0.92 electrons, and the two across it 1.16 each on average; Sn2's valence shell holds 1.48 s and 3.06 p electrons, of which the p orbital along the axis of Vzz holds 1.24 electrons, and the two across it 0.91 each on average. These counts move charge from anions to cations, so they compare only between sites with like neighbours, and to about 0.03 electron. In our tests such counts followed large changes of a gradient, but not always those of about 10%. In a few test crystals an s electron was worth about +3.6 mm/s of shift, and a p electron −0.4."]}, "run_times": {"this_property": ["r²SCAN single point with electric field gradients, 2 runs (9 atoms): 18 s (810 k-points) and 35 s (1,728 k-points) on 16 vCPUs (AMD EPYC).", "r²SCAN single point (9 atoms, 450 k-points): 17 s on 16 vCPUs (AMD EPYC).", "Together these used 19 vCPU-minutes."]}}